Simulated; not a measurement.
{"formula": "BaMnSnF6", "space_group": "P3", "property": "a calculation that gave no result", "of": {"calculation": "a switching path"}, "method": {"name": "a switching path, for the crystal as relaxed in r²SCAN+U (U = 1.7 eV on Mn)", "program": "The DFT code for the ground state"}, "notes": ["The remaining notes are on the crystal's structure and ground state.", "In our tests on five chlorides and bromides, the gap in r²SCAN with a U was up to 1.5 eV too narrow. We have tested no fluoride, whose gap may be several eV too narrow.", "r²SCAN+U can choose the wrong magnetic order, or give one to a crystal that really has none."], "caution": "The crystal's structure or ground state is in some doubt; see the notes after the results.", "structure": {"cell": {"a": 6.056, "c": 4.402}, "sites": [["Ba", "1a", 0, 0, 0], ["Mn", "1b", "1/3", "2/3", 0.3502], ["Sn", "1c", "2/3", "1/3", 0.4294], ["F", "3d", 0.0827, 0.7726, 0.5275], ["F", "3d", 0.4547, 0.0252, 0.0979]], "relaxed_in": "r²SCAN+U (U = 1.7 eV on Mn)", "starting_structure": "a calculated one from the Alexandria database"}, "ground_state": {"method": "r²SCAN+U", "program": "dft", "energy_above_hull_meV_per_atom": 53, "magnetic_order": "antiferromagnetic", "kind_of_order_is_decided_in_this_method": false}, "notes_on_the_results": {"notes": ["The polarisation would be the change from a reference, a non-polar structure halfway to the reversed crystal, and each one that DFT was given couldn't be relaxed, or changed too far as it relaxed. The search found only far references, which take a large shear, or a shift of over 1.2 Å for some atom or 0.56 Å as a root mean square. A real crystal may well not switch by so long a route. Of four far references that were found, DFT was given only the nearest two.", "The remaining notes are on the crystal's structure and ground state.", "The magnetic order is undecided, since the lowest states are too close to rank with confidence.", "The gap depends on the order: in r²SCAN+U and on the same k-points, another state, with a net moment of 5.0 μB per formula unit, has a gap that is 0.05 eV narrower."]}, "run_times": {"this_calculation": ["The learned potential PET-OMat, screening of polarisation-switching paths (18 atoms, 4 paths): 38 s on 4 vCPUs (AMD EPYC).", "r²SCAN+U relaxation, 6 runs (18 atoms, spin-polarised): from 15 s (40 k-points, 7 steps) to 38 s (36 k-points, 15 steps) on 16 vCPUs (AMD EPYC), summing to 2.6 min.", "Together these used 44 vCPU-minutes."]}}